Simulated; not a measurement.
{"formula": "V2NiIr9", "space_group": "P4/mmm", "property": "Mössbauer parameters", "of": {"nucleus": "193Ir"}, "method": {"name": "r²SCAN", "program": "dft", "known_error": "These runs use the DFT code's usual PAW data, as the ground state did."}, "notes": ["The hyperfine field rests on the calculated magnetic order, leaves out its orbital and dipolar parts, which can be as large, and isn't given as a value. It has hardly been tested at this nucleus, and may be several times off.", "Spin–orbit coupling is left out, which can move the gradients at and beside Ir. In our tests it moved some heavy elements' by next to nothing, and Bi's in Bi₂Se₃ by over half.", "The gradients are those of the magnetic state, whose order, uneven filling of the orbitals or slight distortion can give a site a gradient or an asymmetry that the structure's symmetry forbids.", "A range runs over a site's atoms, which the magnetic state makes differ."], "caution": "Some of these results are doubtful; see the notes after them.", "values": {"sites": {"Ir1": {"isomer_shift_mm_per_s": 0.26, "quadrupole_splitting_mm_per_s": -0.77, "Vzz_1e21_V_per_m2": -5.0, "asymmetry": 0.04, "Vzz_axis": "along c", "contact_hyperfine_field_T": null}, "Ir2": {"isomer_shift_mm_per_s": 0.67, "quadrupole_splitting_mm_per_s": -0.81, "Vzz_1e21_V_per_m2": -5.27, "asymmetry": {"from": 0.09, "to": 0.11}, "Vzz_axis": "at right angles to c", "contact_hyperfine_field_T": null}, "Ir3": {"isomer_shift_mm_per_s": 0.8, "quadrupole_splitting_mm_per_s": -0.96, "Vzz_1e21_V_per_m2": -6.23, "asymmetry": 0.0, "Vzz_axis": "along c", "contact_hyperfine_field_T": null}, "Ir4": {"isomer_shift_mm_per_s": 0.6, "quadrupole_splitting_mm_per_s": -0.85, "Vzz_1e21_V_per_m2": -5.47, "asymmetry": 0.28, "Vzz_axis": "at right angles to c", "contact_hyperfine_field_T": null}}, "mean_isomer_shift_mm_per_s": 0.62}, "structure": {"cell": {"a": 3.8, "c": 11.386}, "sites": [["V", "2g", 0, 0, 0.3274], ["Ni", "1a", 0, 0, 0], ["Ir", "1c", 0.5, 0.5, 0], ["Ir", "2e", 0, 0.5, 0.5], ["Ir", "2h", 0.5, 0.5, 0.3339], ["Ir", "4i", 0, 0.5, 0.1687]], "relaxed_in": "r²SCAN", "starting_structure": "a calculated one from the Alexandria database"}, "ground_state": {"method": "r²SCAN", "program": "dft", "energy_above_hull_meV_per_atom": 29, "magnetic_order": "antiferromagnetic", "kind_of_order_is_decided_in_this_method": false}, "notes_on_the_results": {"notes": ["The parameters are for atoms at rest. Velocities are for the γ ray of 73 keV. The splitting has the sign of eQVzz, for the ground level's tabulated quadrupole moment Q of +751 mb (Stone, IAEA, INDC(NDS)-0833, 2021). A site's number counts its element's sites in the structure's order.", "At Ir1 the calculation gives a contact hyperfine field of zero.", "At Ir2, a coarser mesh of k-points changes the quadrupole splitting by 0.06 mm/s.", "At Ir2 the calculation gives a contact hyperfine field of zero.", "At Ir3 the calculation gives a contact hyperfine field of zero.", "At Ir4 the calculation gives a contact hyperfine field of size 0.0 to 0.3 T.", "By Löwdin's projections in the DFT code, Ir2's d orbitals hold 7.90 electrons, and dxy + dx²−y² − (dxz + dyz)/2 − dz² is +0.06, with z along the axis of Vzz; Ir3's d orbitals hold 7.88 electrons, and dxy + dx²−y² − (dxz + dyz)/2 − dz² is +0.05, with z along the axis of Vzz; Ir4's d orbitals hold 7.90 electrons, and dxy + dx²−y² − (dxz + dyz)/2 − dz² is +0.04, with z along the axis of Vzz. These counts move charge from anions to cations, so they compare only between sites with like neighbours, and to about 0.03 electron. A positive imbalance makes Vzz more positive, but uneven p orbitals, which aren't counted, often outweigh it.", "The isomer shift is against Ir metal, from the density at the nucleus by a straight line that is fitted to the measured shifts of 7 sites. So few sites make the known error itself unsure, and five of them are complex ions, which we calculated in salts of our own choice.", "The remaining notes are on the crystal's structure and ground state.", "The magnetic order is undecided, since the lowest states are too close to rank with confidence. DFT often gives a metal weak moments that the real one lacks, so this one's may not be real."]}, "run_times": {"this_property": ["r²SCAN single point with electric field gradients (24 atoms, 576 k-points, spin-polarised): 5.7 min on 16 vCPUs (Intel Xeon).", "r²SCAN single point with electric field gradients on a coarser k-mesh as a check (24 atoms, 320 k-points, spin-polarised): 2.0 min on 16 vCPUs (Intel Xeon).", "r²SCAN single point (24 atoms, 400 k-points, spin-polarised): 2.2 min on 16 vCPUs (AMD EPYC).", "Together these used 2.6 vCPU-hours."]}}